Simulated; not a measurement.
{"step": "Rh(CH2CHCH2)(CO)2* → Rh(CH2CHCH2)(CO)* + CO*", "covered_by": "H*, 12 in the cell, or 11.2 a nm²", "face": "Rh(211)", "about": "Part of a network of reactions for the thermal atomic layer deposition of Rh on itself. The slab was cut from the crystal at rev-vdW-DF2's lattice (a = 3.811 Å), and is 8.4 Å thick, with its lowest 50% of atoms held. It has (111) terraces three atoms wide, between (100) steps. In rev-vdW-DF2's tests of this slab with Cl, CO and an adatom, a finer k-mesh than the energies' moved an energy of adsorption by up to 0.02 eV (1.3%), a wider cell (where the site was the same) by 0.006 eV (0.4%), and more held layers by 0.03 eV (1.7%), where the percentages are of those energies' mean size. The clean slab has no moment in rev-vdW-DF2, but r²SCAN+rVV10 has a magnetic state that is 2 meV an atom lower, which isn't used.", "method": "Plane-wave PAW DFT in our DFT code. rev-vdW-DF2 made the structures and vibrations, from starts that learned potentials proposed, and r²SCAN+rVV10, optB88-vdW and RPBE are single points on those structures. optB88-vdW is close kin to rev-vdW-DF2, so their agreement shows little. RPBE has no dispersion, so it binds large fragments too weakly, to the slab and to each other. A star marks what is adsorbed. Energies are electronic, with no zero-point energy unless they say so. PET-MAD ran with D3 dispersion. The slab is Rh72, with its lowest 36 atoms held, in a cell of 1.07 nm² by 25 Å, with a dipole correction. Its k-mesh is 2×2 shifted for structures and 3×3 for energies, which are extrapolated from a Gaussian smearing of 0.2 eV. Each energy had a search for lower electronic states. rev-vdW-DF2's also tested for a magnet, and the other methods have spin only where it found one. In a bond or a structure the slab's atoms are marked (s) and the layer's (l), and z is from the slab's highest atom under the layer alone. Atoms count as bonded within 1.22 times the sum of their covalent radii plus 0.1 Å, and hollows of different stacking aren't told apart. Wavenumbers are with the slab held still, so by the reduced mass the stretch of a bond to one of its atoms is too low, by up to about half where that atom is much the lighter. The layer is held still too, so the stretch of a heavy atom's bond to one of its light atoms can be several times too low. The layer's copies are spectators, and whatever the equation names is added to them. Every structure has that same count, which stay whole on the slab but are arranged anew, and its energy is taken against the layer alone, as its own search arranged it, which needn't be the lowest way. What is added can squeeze the spectators into the rest of a small cell, which can cost more than on a wide face at this coverage. Only a metal atom that is added, bare or in a complex, may bond to spectators, and not if one of its ligands is their like. Any other bond to one counts as another species, and so as another step. Whether such a layer would form, or last at a process's temperature, isn't tested here. Each reactant and product is at its lowest found, in a cell of its own with the whole layer. But Rh(CH2CHCH2)(CO)2* was sought by landing the free molecule, so a lower form may lie behind a barrier. A path may pass through such a form, and the values still count from the given one.", "the_layer_alone_in_rev-vdW-DF2": {"copies_by_their_bonds": {"H to 2 Rh": 7, "H to 3 Rh": 5}}, "search": "The learned potential PET-MAD began 18 scans and 40 guesses with the bonds half made, tried tops in 64 further arrangements of the spectators, and refined the lowest. DFT tried 3 of its lowest paths, and a lower one may exist. Moves between sites, of the spectators too, are taken to be faster than the step.", "known_errors": ["Against 15 barriers of small molecules on Ru, Rh, Ir and NiAl, derived from measurements (three are those of functionals that match molecular beams, one of them RPBE), the mean absolute error was 0.41 eV (46% of the mean size) in rev-vdW-DF2, 0.50 (55%) in r²SCAN+rVV10, 0.35 (39%) in optB88-vdW and 0.16 (18%) in RPBE. On average rev-vdW-DF2 put the 7 from the gas 0.56 eV (77%) too low, the 5 splittings on the surface 0.29 eV (31%) too low and the 3 recombinations 0.28 eV (22%) too high. In rev-vdW-DF2, 29 differences between them of over 0.2 eV (0.87 on average) were 58% off, and 86% had the right sign. So rev-vdW-DF2 missed our pass mark (0.2 eV and 25%, with differences under 50% off and 85% right in sign). RPBE met it. Trends between faces are barely tested. No measured case had a halogen, a precursor or a large ligand, or was on Mo or a silicide.", "In all 26 whole reactions that were checked against tabulated enthalpies (of metal halides, carbonyls and RuO₄), all four methods put the way from the gaseous precursor to the film too far uphill, by a mean 1.6 to 1.9 eV a molecule (47% to 57% of the mean size). Their spread doesn't show this error, and how it's shared among the steps is unknown.", "That check is of clean faces. Among spectators only two values were checked, water's binding among O on Ru and CO's barrier to burning among O on Rh (with 0.44 of a layer, against the measured 0.5), and the mean absolute error was 0.18 eV (20% of the mean size) in rev-vdW-DF2, 0.33 (37%) in r²SCAN+rVV10, 0.18 (21%) in optB88-vdW and 0.27 (30%) in RPBE. These are too few for a pass.", "A lower arrangement may exist. A fragment that is no step's reactant has seldom had such a start.", "Of 161 random states and tops on covered faces, a search twice as long from another seed found one lower by over 0.1 eV for 29 (18%), by 1.12 eV at most, and only a higher one for 25. It found one for 1 of the 2 that had none.", "In 14 random cases with no spin in the narrower cells, VASP's r²SCAN+rVV10 gave the saddles' heights over their two ends within 0.008 eV of this program's on average (1.0% of their mean size), and 0.04 eV at worst."], "outcome": "The top is a saddle that was converged on DFT's forces, with a negative curvature along its mode. DFT relaxations from its two sides gave the structures before and after it. Those could stop at 0.05 eV/Å, so either may be a shelf and no true minimum.", "top_above_the_reactants_eV": {"covered": {"rev-vdW-DF2": 0.21, "r²SCAN+rVV10": 0.2, "optB88-vdW": 0.21, "RPBE": 0.18, "range": "0.03 eV, 15% of their mean size (0.01 eV without RPBE)"}, "clean": {"rev-vdW-DF2": 0.11, "r²SCAN+rVV10": 0.13, "optB88-vdW": 0.06, "RPBE": 0.05}}, "top_above_the_free_molecule_eV": {"covered": {"rev-vdW-DF2": -3.13, "r²SCAN+rVV10": -3.75, "optB88-vdW": -2.9, "RPBE": -0.95, "range": "2.80 eV, 104% of their mean size (0.85 eV without RPBE)", "signs": "agree"}, "clean": {"rev-vdW-DF2": -4.19, "r²SCAN+rVV10": -4.77, "optB88-vdW": -4.11, "RPBE": -2.25}}, "rise_of_the_top_from_the_clean_face_eV": {"rev-vdW-DF2": 1.06, "r²SCAN+rVV10": 1.02, "optB88-vdW": 1.2, "RPBE": 1.31, "range": "0.29 eV, 25% of their mean size (0.18 eV without RPBE)", "signs": "agree"}, "entrance": "PET-MAD pressed the molecule through the layer onto the slab and lifted it off in several ways, and DFT relaxed only the highest point of the lowest one or two, with the height of its centre held and springs that keep its bonds from stretching far, which can raise it. A point whose layer then moved by over 0.8 Å is passed over, so the easiest way in may be lower. It lay 3.5 Å from the slab, and at -0.54 eV against the free molecule in rev-vdW-DF2. So no clear barrier over the gas was seen, but the potential may hide one further in.", "rates": {"about": "By transition-state theory, at kT/h over the highest in free energy of the top and the two sides, with no tunnelling, diffusion or count of equivalent paths. Where two fragments meet, a constant is per site, and is to be multiplied by both coverages. The adsorbate's atoms vibrate harmonically on a rigid slab, with imaginary modes and those under 50 cm⁻¹ raised to that, which understates the entropy of what is loosely bound. They leave out the layer's own vibrations and the entropy of its arrangements. The products apart have no energy here, so no rise to them is counted.", "°C": [200, 300, 400], "forward": {"rev-vdW-DF2_zero_point_change_to_the_top_eV": -0.01, "rev-vdW-DF2_prefactor_over_the_top_at_300_°C_per_s": "6.2e+12", "log10_rate_constant_per_s": {"rev-vdW-DF2": [10.7, 11.1, 11.4], "r²SCAN+rVV10": [10.8, 11.1, 11.4], "optB88-vdW": [10.6, 11.0, 11.3], "RPBE": [11.0, 11.4, 11.6], "range": [0.4, 0.4, 0.3], "range_without_RPBE": [0.2, 0.1, 0.1]}}, "from_the_gas": {"about": "Of an ideal gas that is trapped at every collision, and then either leaves or takes this step, on 15 sites a nm². It assumes a free way to where the path begins, which may be a ready hole in the layer, so the real chance may be orders of magnitude lower.", "collisions_per_site_and_s_at_10_Pa": [5700.0, 5200.0, 4800.0], "log10_chance_per_collision_if_the_way_in_is_free": {"rev-vdW-DF2": [0.0, 0.0, 0.0], "r²SCAN+rVV10": [0.0, 0.0, 0.0], "optB88-vdW": [0.0, 0.0, 0.0], "RPBE": [0.0, 0.0, -0.1], "range": [0.0, 0.0, 0.1], "range_without_RPBE": [0.0, 0.0, 0.0]}}}, "in_rev-vdW-DF2": {"apart": {"Rh(CH2CHCH2)(CO)2*": "Rh to 5 Rh; C to 2 Rh; H to 1 Rh; C to 1 Rh (×2)"}, "along_the_path": {"before": {"eV_against_the_top_on_the_structures_mesh": -0.17, "parting_Rh1–C12_Å": 2.02, "bonded": "Rh to 5 Rh; C to 2 Rh; H to 1 Rh; C to 1 Rh (×2)"}, "top": {"eV_against_the_top_on_the_structures_mesh": 0.0, "parting_Rh1–C12_Å": 2.53, "bonded": "Rh to 5 Rh; C to 2 Rh; H to 1 Rh; C to 1 Rh (×2)"}, "after": {"eV_against_the_top_on_the_structures_mesh": -0.29, "parting_Rh1–C12_Å": 3.33, "bonded": "Rh to 5 Rh; C to 1 Rh (×2); C to 2 Rh"}}, "at_the_top": {"bonds_to_the_slab_Å": {"Rh1–Rh(s)": [2.67, 2.68, 2.69, 2.7, 2.74], "C2–Rh(s)": [2.1, 2.53], "H4–Rh(s)": [2.0], "C10–Rh(s)": [2.01], "C12–Rh(s)": [1.87]}, "own_bonds_Å": {"Rh1–C5": 2.25, "C2–C5": 1.47, "Rh1–C7": 2.19, "C5–C7": 1.41, "Rh1–C10": 2.0, "C10–O11": 1.18, "Rh1–C12": 2.53, "C12–O13": 1.17}, "bader_charge_e": -0.29, "bader_charges_e": {"Rh1": 0.26, "C2": -0.15, "C5": -0.05, "C7": -0.08, "C10": 0.82, "O11": -1.09, "C12": 0.88, "O13": -1.1}, "work_function_eV": {"the_layer_alone": 5.63, "with_it": 5.18}, "wavenumbers_cm-1": "136i 25 53 91 116 132 150 172 192 225 242 336 350 364 384 394 416 420 441 486 620 762 897 927 957 971 1081 1156 1212 1305 1394 1472 1787 1900 2588 2987 3044 3048 3138", "to_the_nearest_spectators_Å": ["H4–H(l) 2.20", "C2–H(l) 2.81", "O11–H(l) 2.87"], "structure_Å": "Rh1 0.00 0.00 0.90; C2 0.72 -2.84 1.85; H3 -0.08 -3.30 2.45; H4 1.61 -3.53 1.90; C5 1.07 -1.47 2.23; H6 2.13 -1.18 2.14; C7 0.20 -0.65 2.98; H8 0.60 0.18 3.57; H9 -0.75 -1.07 3.32; C10 1.37 1.38 1.39; O11 1.91 1.76 2.36; C12 -2.40 0.23 1.66; O13 -2.59 0.78 2.67; Rh(s) -0.99 0.87 -1.46; Rh(s) 1.06 -0.81 -1.50; Rh(s) 1.41 1.73 -0.59; Rh(s) -2.42 -0.76 0.07; Rh(s) -0.28 -2.53 0.03; Rh(s) 1.80 -4.21 0.03; H(l) 3.23 -4.69 0.96; H(l) -1.45 -3.93 0.44; H(l) 3.18 3.91 0.95"}}, "notes": ["Rh(CH2CHCH2)(CO)2* is bound differently on the clean face (Rh to 5 Rh; C to 2 Rh; H to 1 Rh; C to 1 Rh (×3)), so the two faces' values are of unlike states.", "The two faces' tops are bound in unlike ways, so their difference includes a change of path."], "run_times": ["a search for a fragment's layers with the learned potential PET-MAD (97 atoms): 1,829 s on 16 vCPUs (AMD EPYC).", "anneals by molecular dynamics, and relaxations with a learned potential, and not DFT (84 atoms): 124 s on one shared H100.", "relaxations with a learned potential, and not DFT (84 atoms): 1 s on one shared H100.", "rev-vdW-DF2 relaxation of a slab in our DFT code, 4 runs (84 atoms): 59 to 122 s each on 16 vCPUs (AMD EPYC, Intel Xeon).", "rev-vdW-DF2 single point on a slab in our DFT code, with a search for lower electronic states, 4 runs (84 to 97 atoms): 47 to 952 s each on 16 vCPUs (AMD EPYC, Intel Xeon).", "a search for a fragment's poses with the learned potential PET-MAD (85 atoms): 1,250 s on 16 vCPUs (AMD EPYC).", "a search for a step's saddles with the learned potential PET-MAD, 2 runs (85 to 97 atoms): 529 to 1,019 s each on 16 vCPUs (AMD EPYC).", "a search for a fragment's poses among spectators with the learned potential PET-MAD (97 atoms): 1,970 s on 16 vCPUs (Intel Xeon).", "rev-vdW-DF2 search for a saddle and its ends in our DFT code, with the learned potential PET-MAD choosing the steps (97 atoms): 2,156 s on 16 vCPUs (Intel Xeon).", "r²SCAN+rVV10 single point on a slab in our DFT code, with a search for lower electronic states, 2 runs (84 to 97 atoms): 159 to 173 s each on 16 vCPUs (AMD EPYC).", "optB88-vdW single point on a slab in our DFT code, with a search for lower electronic states, 2 runs (84 to 97 atoms): 56 to 97 s each on 16 vCPUs (AMD EPYC, Intel Xeon).", "RPBE single point on a slab in our DFT code, with a search for lower electronic states, 2 runs (84 to 97 atoms): 79 to 126 s each on 16 vCPUs (Intel Xeon).", "rev-vdW-DF2 force constants of an adsorbate by finite differences in our DFT code, 3 runs (97 atoms): 695 to 1,494 s each on 16 vCPUs (Intel Xeon)."]}